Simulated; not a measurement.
{"material": "amorphous Al₃₉Hf₂₅Sr₂₁Y₁₅ oxide", "nominal_atomic_percent": {"Al": 15.48, "Hf": 9.92, "O": 60.32, "Sr": 8.33, "Y": 5.95}, "how_its_cells_were_made": "The learned potential PET-MAD-S 1.6 cooled 6 melts of about 101 atoms (starting temperature 4100 to 4400 K) at 90 to 98 K/ps, with its pressure corrected to DFT's, to 45% of their starting temperature, and then to 300 K in a few ps. VASP, in r²SCAN+rVV10 without spin, then relaxed each glass's atoms and volume at 0 K. Springs kept the hot anions from pairing. So fast a quench leaves more disorder than a real glass has, and the composition may really crystallise or unmix.", "cell": "Number 4 of 6. One cell's values scatter about the glass's.", "atoms_in_the_cell": {"Al": 14, "Hf": 10, "O": 58, "Sr": 8, "Y": 6}, "structure": {"method": "A learned potential's quench, last relaxed in r²SCAN+rVV10 by our DFT code.", "cubic_cell_side_angstrom": 10.937, "positions_angstrom": {"Al": [[8.13, 5.02, 6.02], [6.08, 2.11, 10.59], [10.84, 9.31, 2.43], [4.34, 1.7, 2.59], [9.75, 9.77, 7.12], [9.05, 3.18, 10.88], [5.28, 0.95, 5.45], [0.86, 4.61, 0.45], [8.46, 7.3, 8.11], [2.28, 5.82, 5.87], [6.49, 9.36, 7.15], [9.41, 10.71, 4.35], [6.71, 6.93, 10.72], [5.01, 4.24, 5.11]], "Hf": [[3.12, 6.76, 0.0], [8.12, 8.05, 2.29], [3.15, 2.61, 10.42], [2.79, 7.09, 3.36], [5.77, 7.46, 4.28], [8.52, 4.94, 2.7], [2.48, 10.49, 0.4], [9.96, 6.77, 0.23], [2.21, 3.79, 3.18], [7.45, 1.8, 2.6]], "O": [[5.61, 0.94, 3.71], [1.13, 8.26, 3.24], [8.01, 6.13, 0.77], [4.09, 0.65, 10.71], [7.28, 6.48, 3.29], [2.95, 5.6, 1.83], [1.56, 1.42, 0.07], [9.99, 1.82, 10.31], [7.01, 8.51, 0.55], [3.64, 0.49, 6.01], [4.63, 5.77, 3.86], [5.78, 1.73, 1.39], [4.94, 3.48, 10.48], [0.73, 2.47, 7.33], [3.53, 4.65, 6.21], [0.73, 3.58, 1.86], [4.21, 8.45, 3.4], [6.37, 0.8, 9.45], [9.73, 8.6, 1.04], [6.81, 3.82, 2.85], [9.58, 0.15, 6.05], [0.99, 6.42, 0.33], [6.14, 8.04, 6.07], [1.94, 4.18, 10.12], [6.76, 8.98, 3.35], [8.47, 1.26, 4.16], [3.36, 2.91, 1.59], [8.18, 9.04, 7.7], [8.81, 3.76, 7.02], [10.9, 0.03, 3.42], [5.13, 6.31, 0.27], [3.26, 0.28, 2.34], [1.62, 5.48, 4.2], [5.3, 2.64, 6.04], [4.19, 3.25, 3.75], [1.6, 2.5, 4.49], [0.79, 5.99, 6.69], [9.84, 6.47, 2.49], [7.09, 6.74, 9.03], [2.26, 10.2, 9.31], [9.18, 4.79, 4.56], [5.31, 9.03, 8.38], [3.09, 1.91, 8.54], [9.01, 3.09, 1.76], [0.64, 10.23, 1.11], [9.4, 9.01, 3.66], [8.47, 0.49, 1.5], [9.85, 7.18, 9.22], [10.78, 8.65, 6.27], [8.82, 6.53, 6.58], [10.41, 10.23, 8.64], [6.4, 5.14, 5.81], [3.2, 8.57, 0.73], [2.93, 7.38, 5.43], [3.0, 6.84, 9.05], [10.11, 4.63, 10.74], [6.29, 0.07, 6.59], [7.49, 3.11, 10.24]], "Sr": [[10.76, 4.56, 8.26], [8.46, 10.35, 10.26], [1.18, 8.18, 8.25], [2.28, 10.28, 4.38], [5.33, 9.9, 1.71], [7.18, 2.22, 7.67], [10.23, 2.52, 5.41], [4.99, 6.59, 7.72]], "Y": [[0.71, 1.01, 8.95], [10.5, 6.96, 4.98], [10.77, 1.37, 1.52], [2.8, 2.5, 6.47], [5.03, 4.53, 1.73], [4.35, 10.92, 8.59]]}}, "density": {"method": "The volume that VASP's r²SCAN+rVV10 gave after the learned potential's quench.", "known_error": "It was 4% from the measured density (root mean square) in 45 oxide glasses and dense films.", "g_per_cm3": 5.49}, "thermal_conductivity": {"method": "Calculated by the harmonic theory of Allen and Feldman, in r²SCAN+rVV10 without spin, by our plane-wave PAW DFT code. That relaxed the cell's atoms again at its volume, to 0.003 eV/Å, and found its force constants by perturbation theory, at 500 eV and Γ. They were interpolated to 4×4×4 wavevectors, with the long-ranged forces of the Born charges. A mode's diffusivity sums its couplings to the others by the heat flux, and we gave that sum's delta function a Gaussian's standard deviation of 1.2 meV, which is four spacings of the lower half of the modes. The modes have Bose–Einstein statistics, and the structure is frozen at every temperature. Anharmonicity, the long free paths of sound waves, any electrons' heat and a film's interfaces are left out.", "known_error": "It usually reads low, and it failed its check on films. For about 55 bulk oxide glasses at room temperature, it gave a median 0.8 of the measured value, and 0.65 to 1.1 for eight in ten. About a quarter of those were measured as diffusivities, which we multiplied by our own heat capacities. For 19 oxide and nitride films the median was 0.8 too, but that range was 0.5 to 1.6, and it predicted the changes between one laboratory's films no better than assuming none. In–Zn and In–Ga–Zn oxides read 0.45 to 0.75, and no oxide of Hf or Zr could be checked. Other temperatures are nearly unchecked, and the cold values can be much lower still, as Si₃N₄'s was at 100 K.", "at_300_k_w_per_m_k": 0.739, "along_x_y_and_z_at_300_k_w_per_m_k": [0.812, 0.691, 0.716], "by_temperature_w_per_m_k": {"100 K": 0.373, "150 K": 0.511, "200 K": 0.612, "250 K": 0.686, "300 K": 0.739, "400 K": 0.807, "500 K": 0.846, "600 K": 0.869}}, "dielectric_response": {"method": "Perturbation theory in r²SCAN+rVV10 by our DFT code, on a shifted 2×2×2 mesh, with the ions' part from the harmonic modes at Γ. One soft mode can dominate that part in a cell.", "known_error": "These weren't themselves checked against measurements. In 356 oxide cells both constants were a median 2% above those of a method in VASP, whose static constant erred by about 25% against measured oxides. That one was 1.6 to 1.8 times too high for five of nine films with much La or Zr, and only 0.4 to 0.6 of the four highest measured constants, those of Nb₂O₅, SrTa₂O₆, LaLuO₃ and a bismuth borate.", "electronic_dielectric_constant": 3.37, "static_dielectric_constant": 13.3, "mean_born_charges_e": {"Al": 2.7, "Hf": 4.4, "O": -2.13, "Sr": 2.53, "Y": 3.6}}, "run_times": ["r²SCAN+rVV10 relaxation, perturbation theory with a field and Allen–Feldman sums in our DFT code (96 atoms): 604 s on 16 vCPUs (AMD EPYC)."]}